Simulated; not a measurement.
{"formula": "CsCePdS3", "space_group": "P2_1/m", "property": "plasma frequency and Fermi velocity", "method": {"name": "r²SCAN+rVV10", "program": "The DFT code and BoltzTraP2 26.3.1", "known_error": "In our tests on 28 metals, its plasma frequencies missed the measured ones by 13% in the median and were mostly too high, most of all in the magnets Fe and FeSn, at 1.7 and 2.6 times the measured."}, "notes": ["BoltzTraP2 interpolated the bands from 468 irreducible k-points. The sums over the Fermi surface are at 300 K, without spin–orbit coupling. The plasma frequency is Drude's, unscreened. All electrons are taken to have one mean free path λ, which isn't calculated. Correlations that make electrons heavier are left out.", "Where Ce's 4f states lie at the Fermi level, their correlation can make the real velocity and plasma frequency far lower.", "The remaining notes are on the crystal's structure and ground state.", "r²SCAN leaves the 4f electron of trivalent Ce at the Fermi level, which can make an insulator a metal. A partly filled 4f shell has several states in r²SCAN, and a calculation can end in one that is up to 0.1 eV per atom above the lowest."], "caution": "Some of these results are doubtful; see the notes after them.", "values": {"plasma_frequency_eV": 1.38, "rms_fermi_velocity_1e5_m_per_s": 3.02, "resistivity_times_mean_free_path_1e-16_ohm_m2": 78.2, "lowest_plasma_frequency_eV": 0.1, "highest_plasma_frequency_eV": 2.35, "resistivity_times_mean_free_path_along_best_axis_1e-16_ohm_m2": 26.9, "resistivity_times_mean_free_path_along_worst_axis_1e-16_ohm_m2": null}, "structure": {"cell": {"a": 9.058, "b": 4.135, "c": 9.677, "beta": 110.61}, "sites": [["Cs", "2e", 0.2172, 0.25, 0.253], ["Ce", "2e", 0.6881, 0.25, 0.1529], ["Pd", "2e", 0.0893, 0.25, 0.5802], ["S", "2e", 0.1261, 0.25, 0.8623], ["S", "2e", 0.5221, 0.25, 0.8507], ["S", "2e", 0.8023, 0.25, 0.4526]], "relaxed_in": "r²SCAN+rVV10", "starting_structure": "a calculated one from the Alexandria database"}, "ground_state": {"method": "r²SCAN+rVV10", "program": "dft", "energy_above_hull_meV_per_atom": 89, "magnetic_order": "none"}, "notes_on_the_results": {"notes": ["The plasma frequency is 2.35 eV along b, 0.40 along c and 0.10 normal to the bc plane, with a root mean square of 1.38. On their own k-mesh, these sums have 0.22 states per eV and atom at the Fermi level.", "The resistivity times λ is 26.9 × 10⁻¹⁶ Ω m² along b, 929 along c and 15000 normal to the bc plane, with a harmonic mean of 78.2. A product of over 999 isn't given as a value, since it is only rough, and the k-mesh's noise can make it far too low.", "A plasma frequency under 0.2 eV may be mostly the k-mesh's noise.", "Its free electrons move almost only along one direction. Such a metal often opens a gap by a Peierls distortion, which needs a larger cell or less symmetry than the relaxation allows."]}, "run_times": {"this_property": ["r²SCAN+rVV10 single point with band energies, 5 runs (12 atoms, 120 k-points): from 13 s (bands at 65 k-points) to 62 s (bands at 320 k-points) on 16 vCPUs (Intel Xeon), summing to 2.6 min.", "BoltzTraP2, band interpolation and Boltzmann transport, 3 runs (12 atoms, 10 bands): from 2 s (65 irreducible k-points) to 3 s (468 irreducible k-points) on 4 vCPUs (AMD EPYC), summing to 8 s.", "Together these used 42 vCPU-minutes."]}}